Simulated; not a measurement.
{"formula": "C12H16BrFN2Pd", "space_group": "P-1", "property": "band gap", "method": {"name": "HSE06, without phonons or spin–orbit coupling, but for the values that name the coupling", "program": "dft", "known_error": "In our tests on crystals of molecules or rare-gas atoms, HSE06's gap was 2 to 4.6 eV narrower than our G₀W₀'s and 3.8 narrower than one measured band gap, though 0.3 above one edge of absorption."}, "notes": ["If this gap lies between the filled and the empty d levels of Pd, excitations within that shell can absorb light far below it.", "Coordinates of k are in the reciprocal axes of the conventional cell."], "values": {"band_gap_eV": 4.42, "gap_type": "indirect", "valence_top_at": "zone-boundary point k = (0, 0.5, 0.5)", "conduction_bottom_at": "Γ", "least_direct_gap_eV": 4.48, "least_direct_gap_at": "Γ", "band_gap_with_spin_orbit_eV": 4.39}, "structure": {"cell": {"a": 5.184, "b": 9.992, "c": 13.522, "alpha": 81.05, "beta": 81.4, "gamma": 75.94}, "sites": [["N", "2i", 0.1506, 0.3491, 0.3414], ["N", "2i", 0.2749, 0.3346, 0.9558], ["H", "2i", 0.0729, 0.7295, 0.4772], ["H", "2i", 0.0477, 0.1193, 0.4611], ["H", "2i", 0.093, 0.0732, 0.2178], ["H", "2i", 0.1272, 0.3545, 0.0145], ["H", "2i", 0.1968, 0.9483, 0.906], ["H", "2i", 0.2085, 0.1449, 0.5616], ["H", "2i", 0.2567, 0.6325, 0.3024], ["H", "2i", 0.2155, 0.4528, 0.5], ["H", "2i", 0.2906, 0.1234, 0.0159], ["H", "2i", 0.3279, 0.7845, 0.6722], ["H", "2i", 0.3657, 0.8975, 0.558], ["H", "2i", 0.4402, 0.3579, 0.9753], ["H", "2i", 0.4671, 0.0947, 0.3387], ["H", "2i", 0.4665, 0.8482, 0.0868], ["H", "2i", 0.4756, 0.5752, 0.5796], ["H", "2i", 0.4867, 0.3192, 0.5382], ["Pd", "2i", 0.1211, 0.4631, 0.8331], ["C", "2i", 0.0195, 0.291, 0.8108], ["C", "2i", 0.0467, 0.4228, 0.2764], ["C", "2i", 0.0619, 0.9724, 0.2089], ["C", "2i", 0.1012, 0.0411, 0.8602], ["C", "2i", 0.1062, 0.1965, 0.4965], ["C", "2i", 0.151, 0.7218, 0.2564], ["C", "2i", 0.1429, 0.1704, 0.8707], ["C", "2i", 0.1855, 0.8526, 0.2648], ["C", "2i", 0.295, 0.27, 0.4227], ["C", "2i", 0.3234, 0.1857, 0.9429], ["C", "2i", 0.3866, 0.374, 0.4733], ["C", "2i", 0.467, 0.8358, 0.6207], ["Br", "2i", 0.2905, 0.6615, 0.8781], ["F", "2i", 0.3482, 0.8635, 0.3321]], "relaxed_in": "r²SCAN+rVV10", "starting_structure": "a measured one from the Crystallography Open Database"}, "ground_state": {"method": "r²SCAN+rVV10", "program": "dft", "energy_above_hull_meV_per_atom": 213, "band_gap_eV": 3.39, "magnetic_order": "none"}, "notes_on_the_results": {"notes": ["The gap with spin–orbit coupling is HSE06's, less the 0.03 eV that the coupling takes from the gap in r²SCAN on this structure.", "The remaining notes are on the crystal's structure and ground state.", "Its volume ends 5% smaller than in the measured structure from which it began. The calculation leaves out thermal and zero-point expansion."]}, "run_times": {"this_property": ["HSE06 single point with band energies (66 atoms, 8 k-points, bands at 6 k-points): 48 s on 32 vCPUs (Intel Xeon).", "r²SCAN single point, 2 runs (66 atoms): 7 s (16 k-points) and 12 s (64 k-points) on 16 vCPUs.", "r²SCAN single point with band energies, 2 runs (66 atoms, 16 k-points): 33 s (bands at 45 k-points) and 42 s (bands at 80 k-points) on 16 vCPUs (Intel Xeon).", "r²SCAN+SOC single point with band energies (66 atoms, 16 k-points, with a search for the band edges over many further k-points): 37 s on 16 vCPUs (Intel Xeon).", "Together these used 61 vCPU-minutes.", "Of these, the runs added for a study of the band edges with spin–orbit coupling (methods run: r²SCAN, r²SCAN+SOC) used 35 vCPU-minutes.", "A calculation may also rest on runs that weren't added for it."]}}